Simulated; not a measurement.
{"formula": "Cs2N2F", "space_group": "C2/m", "property": "magnetic moments under pressure", "method": {"name": "r²SCAN+rVV10, from cells of slightly less and more volume with the shape and atoms relaxed, at 0 K", "program": "dft", "known_error": "In our tests of r²SCAN on three strongly magnetic metals, the net moment's fall with pressure was within 12% of the measured one in two of them, but three times too small in YFe₂, and in 29 crystals whose d ln m/d ln V was 1 or more, another meta-GGA found no magnetic order in half, and typically differed by a factor of two in the rest."}, "caution": "The crystal's structure or ground state is in some doubt; see the notes after the results.", "values": {"log_moment_slope_with_log_volume": 4.02, "hydrostatic_bulk_modulus_GPa": 21.0}, "structure": {"cell": {"a": 7.754, "b": 4.153, "c": 8.367, "beta": 111.52}, "sites": [["Cs", "4i", 0.2502, 0, 0.7872], ["N", "4i", 0.4534, 0, 0.5405], ["F", "2a", 0, 0, 0]], "relaxed_in": "r²SCAN+rVV10", "starting_structure": "a calculated one from the Alexandria database"}, "ground_state": {"method": "r²SCAN+rVV10", "program": "dft", "energy_above_hull_meV_per_atom": 23, "magnetic_order": "ferromagnetic", "kind_of_order_is_decided_in_this_method": false}, "notes_on_the_results": {"notes": ["With 2% less and more volume (steps of 0.02 in ln V), and the shape and atoms relaxed, in the same magnetic order, the pressure changes by +0.44 and −0.40 GPa, which is a bulk modulus of 21.0 GPa. Each 1% of volume changes a by 0.39%, b by 0.53% and c by 0.15%, and the angles too.", "The integral of the spin density's size, which is 0.12 μB per atom, changes by −6.86% when squeezed and by +9.21% when stretched, so d ln m/d ln V is 4.02. The net moment changes by −0.040 and +0.054 μB per formula unit.", "The remaining notes are on the crystal's structure and ground state.", "The magnetic order is undecided, since a rougher run with opposed spins, which are slight within the atomic spheres, ended near or below parallel spins and wasn't followed up. DFT often gives a metal weak moments that the real one lacks, so this one's may not be real."]}, "run_times": {"this_property": ["r²SCAN+rVV10 relaxation in a fixed cell, 7 runs (5 atoms, 720 k-points, spin-polarised): from 26 s (3 steps) to 57 s (4 steps) on 16 vCPUs (Intel Xeon), summing to 5.0 min."]}}